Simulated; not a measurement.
{"formula": "LaPO4", "space_group": "P2_1/c", "property": "the band gap in LAK, TASK, mTASK or HLE17, semilocal stand-ins for a hybrid", "method": {"name": "a meta-GGA made for gaps, starting from the crystal as relaxed in r²SCAN", "program": "VASP 6.6.1", "settings": {"functional": "mTASK"}, "run_in": "mTASK", "in_general": "Each meta-GGA is self-consistent on the ground state's structure and magnetic order, without spin–orbit coupling. In our tests against measured gaps, mean errors for s–p semiconductors and wide-gap insulators were: TASK +0.1 and −0.5 eV, mTASK +0.4 and +0.5, LAK −0.2 and −2.4, HLE17 −0.3 and −1.7, and r²SCAN −0.6 and −2.5. All were low for oxides with empty d shells, and TASK averaged −0.7 in oxides and fluorides. VASP gives the levels, and our own scripts find the band edges. Any check in GPAW calls Libxc through a wrapper of our own for LAK and HLE17, and makes some of its PAW files afresh."}, "values": {"band_gap_in_mTASK_in_eV": 6.2, "excess_of_the_least_direct_gap_over_the_band_gap_in_mTASK_in_eV": 0}, "structure": {"cell": {"a": 6.511, "b": 7.098, "c": 8.299, "beta": 126.42}, "sites": [["La", "4e", 0.1818, 0.16, 0.2826], ["P", "4e", 0.3078, 0.6637, 0.1953], ["O", "4e", 0.1172, 0.6694, 0.6194], ["O", "4e", 0.1959, 0.5078, 0.2507], ["O", "4e", 0.3292, 0.6074, 0.0264], ["O", "4e", 0.4187, 0.215, 0.1291]], "relaxed_in": "r²SCAN", "starting_structure": "a measured one from the Crystallography Open Database"}, "notes_on_the_results": {"notes": ["Band gap in mTASK, by VASP, on the structure that r²SCAN gave: 6.20 eV, direct, at the zone-boundary point k = (0.5, 0, 0). Here k is in the reciprocal axes of the conventional cell.", "Band gap in r²SCAN itself, by our DFT code in the ground state: 5.37 eV, indirect, from the zone-boundary point k = (0.5, 0, 0) to a point near k = (0.32, 0, −0.37)."]}, "run_times": {"this_calculation": ["VASP, mTASK ground state and band-edge search (24 atoms, 36 k-points): 15 min on 16 vCPUs (Intel Xeon)."]}}